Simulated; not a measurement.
{"formula": "Rh2InSi", "space_group": "Pmmn", "property": "orbital make-up of the electronic states", "method": {"name": "r²SCAN, with Löwdin's projections of the states", "program": "our DFT code", "known_error": "In our tests on 61 crystals, our DFT code and VASP agreed within 0.05 eV on a centre and 1 point on a share nine times in ten, but another choice of orbitals often changes a share by 10 to 60% of itself, and typically moves a centre by 0.1 eV, or by 0.3 for an early metal's d and 0.7 for a metal's p."}, "notes": ["Our DFT code projects the states on free atoms' orbitals, made orthogonal by Löwdin's method, and our own script averages over energy, so counts and shares are approximate.", "A shell's centre is the mean energy of the middle 80% of its filled states, over all its element's atoms, and its marks are the means around their 10% and 90% points. Its count includes its share of the bonds, so a formally empty shell has one too.", "Energies are from the Fermi level, and states are counted down to −12 eV, or −17 for In 5s, In 5p and Si 3p. A shell may have gaps between its marks, so its centre is a mean and needn't be a level. Weight in a distant band can pull a mark far out, and the centre too.", "Densities of states are of both spins, and are converged to about 5%, except beside narrow peaks and in dips. Those at the Fermi level are averaged over about 0.1 eV, so beside a steep edge they take in its tail.", "The rest of the states lies in shells that aren't named, such as most elements' outer s, or in no orbital, as between the atoms. Most metals' empty p shells aren't projected on, so their neighbours' counts and shares take in part of that weight.", "These states are calculated without spin–orbit coupling, which would split In 5p."], "values": {"filled_shells": {"Rh 4d": {"electrons_per_atom": 8.4, "centre_eV": -2.75, "lower_mark_eV": -5.0, "upper_mark_eV": -1.0}, "In 5s": {"electrons_per_atom": 1.2, "centre_eV": -5.54, "lower_mark_eV": -7.6, "upper_mark_eV": -2.3}, "In 5p": {"electrons_per_atom": 1.9, "centre_eV": -3.14, "lower_mark_eV": -7.4, "upper_mark_eV": -0.6}, "Si 3p": {"electrons_per_atom": 2.4, "centre_eV": -4.23, "lower_mark_eV": -6.1, "upper_mark_eV": -1.6}}, "states_at_the_fermi_level_per_eV_per_atom": 0.3, "mean_states_per_eV_per_atom_in_ranges_from_the_fermi_level": {"−1.5 to 0 eV": 0.74, "−0.3 to 0 eV": 0.34, "0 to 0.3 eV": 0.32, "0 to 1.5 eV": 0.31}, "shares_at_the_fermi_level_percent": {"Rh 4d": 47, "In 5p": 24, "Si 3p": 11, "In 5s": 4, "the rest": 14}, "states_at_the_fermi_level_per_eV_per_atom_of_its_element": {"Rh 4d": 0.28, "In 5s": 0.044, "In 5p": 0.29, "Si 3p": 0.14}}, "structure": {"origin_choice": 2, "cell": {"a": 3.516, "b": 5.739, "c": 6.514}, "sites": [["Rh", "4e", 0.25, 0.5008, 0.1885], ["In", "2a", 0.25, 0.25, 0.5555], ["Si", "2b", 0.25, 0.75, 0.8934]], "relaxed_in": "r²SCAN", "starting_structure": "a calculated one from the Alexandria database"}, "ground_state": {"method": "r²SCAN", "program": "our DFT code", "energy_above_hull_meV_per_atom": 17, "magnetic_order": "none"}, "notes_on_the_results": {"notes": ["Within 1.5 eV of the Fermi level the density of states, per eV and atom and averaged over about 0.1 eV, is highest (1.24) at −1.00 eV. Within 1.5 eV of the Fermi level it is lowest (0.25) at +0.60 eV."]}, "run_times": {"this_property": ["Our DFT code, r²SCAN single point with density of states (8 atoms, 360 k-points, 2,280-point k-mesh for the density of states): 24 s on 16 vCPUs (AMD EPYC)."]}}